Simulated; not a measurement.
{"formula": "MgRhCuIn", "space_group": "Pmmm", "property": "plasma frequency and Fermi velocity", "method": {"name": "r²SCAN", "program": "The DFT code and BoltzTraP2 26.3.1", "known_error": "In our tests on 28 metals, its plasma frequencies missed the measured ones by 13% in the median and were mostly too high, most of all in the magnets Fe and FeSn, at 1.7 and 2.6 times the measured."}, "notes": ["BoltzTraP2 interpolated the bands from 1280 irreducible k-points. The sums over the Fermi surface are at 300 K, without spin–orbit coupling. The plasma frequency is Drude's, unscreened. All electrons are taken to have one mean free path λ, which isn't calculated. Correlations that make electrons heavier are left out."], "values": {"plasma_frequency_eV": 5.97, "rms_fermi_velocity_1e5_m_per_s": 7.2, "resistivity_times_mean_free_path_1e-16_ohm_m2": 10.5, "lowest_plasma_frequency_eV": 5.11, "highest_plasma_frequency_eV": 6.39, "resistivity_times_mean_free_path_along_best_axis_1e-16_ohm_m2": 9.37, "resistivity_times_mean_free_path_along_worst_axis_1e-16_ohm_m2": 13.6}, "structure": {"cell": {"a": 3.288, "b": 4.338, "c": 4.391}, "sites": [["Mg", "1a", 0, 0, 0], ["Rh", "1f", 0.5, 0.5, 0], ["Cu", "1d", 0.5, 0, 0.5], ["In", "1g", 0, 0.5, 0.5]], "relaxed_in": "r²SCAN", "starting_structure": "a calculated one from the Alexandria database"}, "ground_state": {"method": "r²SCAN", "program": "dft", "energy_above_hull_meV_per_atom": 60, "magnetic_order": "none"}, "notes_on_the_results": {"notes": ["The plasma frequency is 6.39 eV along c, 6.31 along b and 5.11 along a, with a root mean square of 5.97. On their own k-mesh, these sums have 0.41 states per eV and atom at the Fermi level.", "The resistivity times λ is 9.37 × 10⁻¹⁶ Ω m² along b, 9.39 along c and 13.6 along a, with a harmonic mean of 10.5."]}, "run_times": {"this_property": ["r²SCAN single point with band energies, 4 runs (4 atoms, 686 k-points): from 16 s (bands at 200 k-points) to 19 s (bands at 320 k-points) on 4 vCPUs (Intel Xeon), summing to 73 s.", "r²SCAN single point with band energies (4 atoms, 686 k-points, bands at 1,280 k-points): 5 s on 16 vCPUs (AMD EPYC).", "BoltzTraP2, band interpolation and Boltzmann transport, 3 runs (4 atoms, 3 bands): from 7 s (504 irreducible k-points) to 19 s (1,280 irreducible k-points) on 4 vCPUs (AMD EPYC), summing to 34 s.", "Together these used 8.5 vCPU-minutes."]}}